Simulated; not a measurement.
{"formula": "Sr2PtAu3Sn4", "space_group": "P-4m2", "property": "electric field gradients and quadrupole couplings", "method": {"name": "r²SCAN", "program": "dft", "known_error": "In our tests on 74 crystals, 83 quadrupole couplings of various elements lay typically 10% from the measured ones, and within 25% four times in five, though small ones can be far off."}, "notes": ["Spin–orbit coupling is left out, which can move the gradients at and beside Pt, Au and Sn. In our tests it moved some heavy elements' by next to nothing, and Bi's in Bi₂Se₃ by over half."], "caution": "Some of these results are doubtful; see the notes after them.", "values": {"sites": null}, "structure": {"cell": {"a": 4.712, "c": 11.144}, "sites": [["Sr", "2g", 0, 0.5, 0.2372], ["Pt", "1a", 0, 0, 0], ["Au", "1b", 0.5, 0.5, 0], ["Au", "2g", 0, 0.5, 0.6387], ["Sn", "1c", 0.5, 0.5, 0.5], ["Sn", "1d", 0, 0, 0.5], ["Sn", "2g", 0, 0.5, 0.8799]], "relaxed_in": "r²SCAN", "starting_structure": "a calculated one from the Alexandria database"}, "ground_state": {"method": "r²SCAN", "program": "dft", "energy_above_hull_meV_per_atom": 35, "magnetic_order": "none"}, "notes_on_the_results": {"notes": ["The gradients are for atoms at rest. Vzz is the tensor's principal value of largest size, in 10²¹ V/m², and η its asymmetry. C_Q is the size of eQVzz/h, for ¹⁹⁷Au, which has spin 3/2 and Q = +547 mb (Stone, IAEA, INDC(NDS)-0833, 2021). A site's number counts its element's sites in the structure's order. None is given as a value, since a gradient at Au didn't settle.", "The gradient at Au1 didn't settle, since its Vzz of about −0.43 changes by 0.26 on a coarser mesh of k-points.", "At Au2, Vzz = −4.32 along c (towards a neighbouring Sn) and η = 0.23, so ¹⁹⁷Au has C_Q = 57.1 MHz and its NQR line at 28.8 MHz.", "By Löwdin's projections, Au2's d orbitals hold 9.63 electrons, and dxy + dx²−y² − (dxz + dyz)/2 − dz² is 0.00, with z along the axis of Vzz. These counts move charge from anions to cations, so they compare only between sites with like neighbours, and to about 0.03 electron. A positive imbalance makes Vzz more positive, but uneven p orbitals, which aren't counted, often outweigh it.", "Vzz at other sites: Sr +0.90 (with η = 0.91, so of unsure sign), Pt +0.73, Sn1 −12.4, Sn2 −12.1, Sn3 −3.12.", "At another element's site that isn't called unsure, a coarser mesh of k-points may change the gradient by up to a quarter, or by 0.04 × 10²¹ V/m² where it is small."]}, "run_times": {"this_property": ["r²SCAN single point with electric field gradients, 2 runs (10 atoms, 800 eV cutoff): 49 s (768 k-points) and 82 s (1,620 k-points) on 16 vCPUs (AMD EPYC).", "r²SCAN single point (10 atoms, 384 k-points): 52 s on 4 vCPUs (AMD EPYC).", "Together these used 38 vCPU-minutes."]}}